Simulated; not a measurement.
{"formula": "VAlAsO", "space_group": "P4/nmm", "property": "altermagnetism and spin splitting", "method": {"name": "r²SCAN", "program": "dft", "known_error": "Its classing of a given order agreed with a second analysis for all 137 antiferromagnets in our tests, so it is as sure as the calculated order and structure."}, "notes": ["In the calculated order, spins are opposed in all of the V–V pairs at 2.52 Å and in none at 3.57 Å. The real crystal's pattern can be another.", "The remaining notes are on the crystal's structure and ground state.", "r²SCAN can give a metal moments that are too large, or that the real one lacks, and can choose the wrong order."], "values": {"is_altermagnet": false, "largest_spin_moment_within_a_sphere_μB": 0.83}, "structure": {"origin_choice": 2, "cell": {"a": 3.565, "c": 8.549}, "sites": [["V", "2a", 0.75, 0.25, 0], ["Al", "2c", 0.25, 0.25, 0.4089], ["As", "2c", 0.25, 0.25, 0.7952], ["O", "2b", 0.75, 0.25, 0.5]], "relaxed_in": "r²SCAN", "starting_structure": "a calculated one from the Open Quantum Materials Database"}, "ground_state": {"method": "r²SCAN", "program": "dft", "energy_above_hull_meV_per_atom": 578, "magnetic_order": "antiferromagnetic"}, "notes_on_the_results": {"notes": ["It isn't an altermagnet, since an inversion takes one spin's atoms to the other's, which makes the two spins' bands the same at every k-point. None of the orders that were searched is one."]}}